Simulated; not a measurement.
{"formula": "Ga5P3Se3", "space_group": "Pmm2", "property": "point defect", "of": {"defect": "P vacancy", "site": ["P", "1c", 0.5, 0, 0.7516]}, "method": {"name": "r²SCAN supercell at one k-point, searched from several starting structures in PBEsol, corrected for its size, and set against HSE06's band edges", "program": "VASP 6.6.1, with our DFT code for the band edges and the permittivity, and pydefect 0.10.1 for the correction", "known_error": "Seven anion vacancies' levels were 0.6 eV from measured ones on average, and localised holes were up to 0.8 eV too deep; formation energies were 0.5 eV off for Schottky and Frenkel pairs, nearly all in halides, and a like calculation of neutral oxygen vacancies was 0.8 eV off."}, "caution": "Some of these results are doubtful; see the notes after them.", "values": {"host_band_gap_eV": 1.59, "stable_charges": [0, -1, -2, -3], "further_charges_may_be_stable": true, "transition_levels": [{"charges": "0/-1", "above_valence_band_eV": 0.36, "below_conduction_band_eV": 1.23, "kind": "hole localised at the defect"}, {"charges": "-1/-2", "above_valence_band_eV": 1.46, "below_conduction_band_eV": 0.13}, {"charges": "-2/-3", "above_valence_band_eV": 1.49, "below_conduction_band_eV": 0.11}], "formation_energy_with_fermi_level_at_valence_band_top_eV": {"0": 2.88, "-1": 3.24, "-2": 4.7, "-3": 6.18}, "formation_energy_with_fermi_level_in_mid_gap_eV": 2.45, "growth_for_these_energies": {"favours_the_defect": "most", "chemical_potentials_from_elements_at_0_K_eV": {"P": -0.39}, "in_equilibrium_with": ["the phases into which the crystal would decompose, in its place", "solid GaP from the Materials Project", "solid Ga₂Se₃ from the Materials Project", "solid Ga₇Se₁₀ (structure by analogy)"]}, "opposite_growth": {"chemical_potentials_from_elements_at_0_K_eV": {"P": 0.0}, "in_equilibrium_with": ["the phases into which the crystal would decompose, in its place", "elemental P"], "adds_to_formation_energy_eV": 0.39}, "unpaired_electrons": {"0": 1, "-1": 0, "-2": 1, "-3": 0}, "capture_of_a_carrier": {"charge_before": 0, "captures": "electron", "zero_phonon_line_eV": 1.23, "relaxation_energy_eV": 0.35, "mean_phonon_energy_meV": 21, "huang_rhys_factor": 16.9, "classical_barrier_to_nonradiative_capture_eV": 0.54, "emission_peak_if_radiative_eV": 0.88, "emission_width_at_300_K_eV": 0.33}}, "structure": {"cell": {"a": 3.86, "b": 11.578, "c": 5.509}, "sites": [["Ga", "1a", 0, 0, 0], ["Ga", "2g", 0, 0.3365, 0.0084], ["Ga", "2h", 0.5, 0.1632, 0.4969], ["P", "1c", 0.5, 0, 0.7516], ["P", "2g", 0, 0.1667, 0.2493], ["Se", "1b", 0, 0.5, 0.2591], ["Se", "2h", 0.5, 0.3412, 0.7306]], "relaxed_in": "r²SCAN", "starting_structure": "a calculated one, made by putting other elements into a structure from the Materials Project or the Crystallography Open Database and relaxing it with the learned potential PET-OMat"}, "ground_state": {"method": "r²SCAN", "program": "our DFT code", "energy_above_hull_meV_per_atom": 6, "magnetic_order": "none"}, "notes_on_the_results": {"notes": ["Charges from +3 to −3 were calculated, in a supercell of 55 atoms whose images lie 9.5 Å apart. There, at one mean-value k-point, away from Γ, VASP relaxed 20 defect structures with PBEsol, and then, with r²SCAN, the best at each charge that the defect held. A relaxation stops, often at its first step in the second functional, once it is predicted to gain under 4 meV more in the first or 8 meV in the second, and that gain is counted. One that runs out of steps may have up to 50 meV left. The size correction (after Kumagai and Oba) uses a static permittivity of 10.4 to 11.9 by axis. Of two sites it is on the one that is lowest at a charge of +3, by 0.22 eV in PBEsol. Its other charges were started only there, and on another site its levels may differ.", "Aligned by the mean electrostatic potential, HSE06's valence-band top lies 0.30 eV below r²SCAN's, and its conduction-band bottom 0.23 eV above r²SCAN's, whose gap is 1.06 eV with the supercell's settings. Unless it is said below, a deep level stays put while those edges move, so its depth changes by that edge's shift.", "At the level (0/−1) the hole is localised on a pair of Se that were 3.68 Å apart. Its energy is taken from the orbital that it empties, in the distorted cell with that orbital filled, since r²SCAN would spread it out, and moves with the valence-band top from r²SCAN to HSE06. It isn't known whether the defect can turn positive, since no starting structure put a second hole into the first one's distortion.", "At a charge of −1, its 4 nearest Ga (at first 2.36 Å away) move about 0.35 Å inwards. At a charge of −2, with one unpaired electron and 45% of the atoms' spin on two Ga, its 4 nearest Ga (at first 2.36 Å away) move about 0.4 Å inwards. At a charge of −3, its 4 nearest Ga (at first 2.36 Å away) move about 0.55 Å inwards. At a charge of 0 the defect has the localised hole. It is shared by two Se, which close from 3.68 to 3.26 Å and hold 38% and 32% of its orbital.", "These energies put the crystal 6 meV per atom above its competing phases of other formulas, which is within the functional's error, so it is taken as level with them, which narrows the chemical potentials' range or fixes them.", "At a charge of 0 the defect can capture an electron from the conduction-band bottom, which frees 1.23 eV. The atoms then move, by 4.2 amu^½ Å in mass-weighted distance, and give 0.35 eV to phonons, so the emission peaks at 0.88 eV. Of that relaxation, 0.06 eV is the correction for the cell's size, mostly for the ions' polarisation beyond it. The motion and its forces are only those within the cell. By the forces that set off that motion, the phonons' mean energy is 21 meV, and so the Huang–Rhys factor is 17. That makes the band 0.20 eV wide at half its height in the cold, and 0.33 eV at 300 K. The two states' parabolas cross 0.54 eV up, which is the classical barrier to capture without light. Any error in HSE06's gap passes into these energies. Stiff modes rule the phonons' mean energy, so the Huang–Rhys factor is a lower bound. In our tests in GaN, this method's emission peaks were 0.15 to 0.9 eV too low.", "That near the conduction-band bottom, and at so high a charge, (−1/−2) and (−2/−3) may not lie in the gap at all, given the error of the correction for the cell's size.", "These further numbers aren't settled. A state at a charge of +3 isn't counted, since this method can't put a further, loosely held hole on the same footing as the trapped first one. If it is counted, then by r²SCAN's own states, at +3, +1, −1, −2 and −3, without the trapped one, (+3/−1) lies 0.08 eV above the valence-band top.", "With the Fermi level at the valence-band top, Se on P's site and a distant vacancy of Se together cost 1.6 eV less, so there this vacancy may turn into such a pair.", "The size correction reaches 1.7 eV, so the energy at a charge of −3 is less sure. The level (−1/−2) lies inside r²SCAN's own conduction band, and would leave the gap if it moved with that edge to HSE06's. The level (−2/−3) lies inside r²SCAN's own conduction band, and would leave the gap if it moved with that edge to HSE06's. The charge −2 is stable by only 0.01 eV, which is within this method's error, so it may not be stable at all.", "The remaining notes are on the crystal's structure and ground state.", "At its size, the gap in r²SCAN is typically 20 to 40% too narrow, by our tests, and can be under half the real one."]}, "run_times": {"this_property": ["Our DFT code, r²SCAN single point (11 atoms, 32 k-points): 10 s on 4 vCPUs (AMD EPYC).", "Our DFT code, HSE06 single point with band energies (11 atoms, 64 k-points, bands at 4 k-points): 1.8 min on 16 vCPUs (AMD EPYC).", "Our DFT code, r²SCAN single point with band energies (11 atoms, 72 k-points, bands at 4 k-points): 13 s on 4 vCPUs (AMD EPYC).", "Our DFT code, r²SCAN DFPT Γ-point phonons, permittivity and Born charges with their ground state (11 atoms, 100 k-points, 384-point k-mesh for the density and further k-points of its own for the field's response): 87 s on 16 vCPUs (AMD EPYC).", "pydefect, finite-size charge corrections, 25 runs: 2 to 3 s each on 4 vCPUs, summing to 56 s.", "Its runs, timed or not, include those on the perfect crystal, and any on an element, but not those behind its hull of competing phases."]}}